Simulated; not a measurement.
{"subject": "A step of wet etching: the Si–N bond of Si(NH₂)₂(OH)–NH₂, attacked in water by HF with H₃O⁺, with 3 further water molecules", "context": "The cluster is a free molecule that stands for one site of silicon nitride, with no lattice to hold it. The etchant is met in acidified HF. Clusters and etchants are crossed systematically, so this needn't be a workable etch, and one step's rate isn't a film's etch rate.", "cluster_smiles": "N[Si:1](N)(O)[NH2:2]", "etchant_smiles": "[FH:3].[OH3+]", "numbered_atoms": "1 is the centre, 2 leaves it, and 3 or an atom like it attacks. Protons on N, O, S and halogens are free to move, so the names are of the starting forms.", "total_charge": 1, "method": {"search": "A learned potential (OrbMol-v2), with a correction for the solvent that we fitted to DFT, searched at random for the complexes, intermediates and saddles, with protons passing directly or by way of the other molecules. It kept only paths on which the named etchant breaks the named bond, though a water may bind the centre too, and which leave the cluster's other bonds whole. So an attack by another of the molecules, on another bond or on a capping group may be faster. Most of that search ran on a quicker network that we taught to copy the potential, which then refined the lowest. All structures are closed shells, so no path by way of radicals, or of the solid's own electrons and holes, was searched.", "structures_and_vibrations": "B3LYP-D4 in PySCF, in a C-PCM continuum of water with SMD's radii (but at least 2 Å for metals), then converged the lowest candidates, followed each saddle downhill to both its ends by relaxations in short steps, and gave the vibrations, by differences of its forces. Its basis is def2-SVP on H to F, and def2-TZVP on heavier atoms without the main groups' f functions, with diffuse functions on N, chalcogens and halogens. Every structure, vibration and energy here is from DFT or beyond. ", "energies": "Final energies are single points by PySCF, in the def2-TZVPD basis with density fitting, in SMD's continuum of water at 25 °C, with SMD18's radii for Br and I and at least 2 Å for each metal. Elements past Kr have def2's scalar-relativistic core potentials, and there is no other relativity, no spin–orbit coupling and no counterpoise correction. The second continuum is C-PCM, with 1.2 times the van der Waals radii (1.32 Å for H, and at least 2.4 Å for metals) and no surface tensions. The values in a vacuum are on the same structures. There most ions with two or more negative charges don't bind their last electrons, which only the basis holds in. CCSD(T) is a composite estimate of its basis limit in a vacuum, with ωB97M-V's solvation energy added: Hartree–Fock in quadruple zeta, MP2's correlation extrapolated from triple and quadruple zeta (both by PySCF), and Psi4's DLPNO-CCSD(T) less its local MP2 in triple zeta, with its normal cut-offs, but for a tight one on pairs and looser ones on triples. The bases are jun-cc-pV(n+d)Z for H, B to F and Al to Cl, cc-pwCVnZ for the d block, and aug-cc-pwCVnZ less its highest diffuse shell for the heavier p block, with core potentials from Cu on. The d block's outer cores and the heavier p block's d shells are correlated, and other cores are frozen. On 14 small reactions of ours, the local approximation was 0.014 eV (0.6% of their mean size) from canonical CCSD(T) on average, and at most 0.04 eV (3%), and bound every complex a little too weakly.", "charges_and_bond_orders": "Charges, Wiberg's bond orders (both in intrinsic atomic orbitals) and frontier levels are ωB97M-V's in SMD. Atoms are numbered by their lines in that point's own structure, and angles are in degrees.", "free_energies": "A free energy adds to each method's energy the zero-point and thermal terms of a rigid rotor and harmonic oscillator, with Grimme's free-rotor entropy for soft modes, at 1 mol/L. Each state is the lowest arrangement that was found for it, with no symmetry number or entropy of conformers, so values are for one bond. Changes of conformer and of hydrogen bonds, the moves of protons away from an intermediate's centre or within the reactants' and products' complexes, and a metal's uptake of water are all taken to be fast.", "barriers_and_rates": "The barrier is the largest rise in free energy along the path, from the separate reactants, their complex, or any intermediate that is reached before that rise's top. B3LYP-D4, with estimated thermal terms, judges which minima off the path are so reached. But where such a minimum seemed deep enough to raise the barrier, and its way in lay within about 30 kJ/mol of that top, ωB97M-V at 25 °C settles it for all methods. Every method's barrier is along the path that is lowest by ωB97M-V, which needn't be its own lowest. Rates are Eyring's, with no tunnelling or recrossing. The continuum is that of pure water at 25 °C at every temperature, which is a rough stand-in for a hot or concentrated bath, and its own entropy is counted in the energy. Bringing molecules together costs a gas's entropy here, so a barrier from the separate reactants probably grows too fast with temperature, by roughly 15 kJ/mol in 100 K, and these rates give no reliable activation energy."}, "known_errors": "These calculations missed their check against measurements, in every method. On 31 measured rates of molecules in water, ωB97M-V's barriers are 13 kJ/mol (17%) off on average, which is over a hundredfold in rate. It orders 49 of 53 clearly different pairs of molecules' rates rightly, but its differences are about as far off as the measured ones are large. Against 19 etch rates of Si, Ge and their compounds, each taken as one site's barrier, it's 27 kJ/mol (30%) off, and orders only 16 of 21 clear pairs rightly, so it doesn't predict selectivities. Its 22 activation energies are 30 kJ/mol (51%) too low on average. No molecule tested an oxidation, fluoride's attack on Si, or any bond of Si or Ge but Si–O, and nothing tested HfO₂, ZrO₂, a low-k film or any III–V compound but AlN. For Si–N bonds, ωB97M-V's barriers are 38 kJ/mol (40%) too low on average against six etch rates of silicon nitride, and they wrongly make it faster than silica in dilute HF. In our own tests, three new searches in place of the one, with an earlier and less thorough way of following them up, moved 102 barriers by 4 kJ/mol (6%) on average, 13 of them by over 10, and by at most 26. Converging and vibrating the structures again in a triple-zeta basis on every atom moved 21 smaller cases' barriers by 1.2 kJ/mol (1.4%) on average, and by at most 4. The forces leave out the grid's response. Adding it, on a finer grid, moved 34 structures' free energies by 0.3 kJ/mol on average (0.4% of a typical barrier), and by at most 3.", "separate_reactants": {"about": "The zero of every level is the cluster alone at 1 mol/L, and the etchant together with its waters at 1 mol/L, each in the continuum. That leaves out the coming together of HF and H₃O⁺ from a dilute bath, whose free energy is +21 kJ/mol by ωB97M-V at 1 mol/L, from three waters round each.", "cluster": {"centre": "Si2", "centre's_charge": 1.79, "centre's_neighbours": [{"atoms": "Si2–N4", "group": "NH₂, which leaves", "length_ang": 1.707, "bond_order": 0.83, "charge": -1.06, "hydrogen_bonds_accepted": 0}, {"atoms": "Si2–N1", "group": "NH₂", "length_ang": 1.719, "bond_order": 0.8, "charge": -1.07, "hydrogen_bonds_accepted": 0, "angle_from_the_leaving_atom": 105}, {"atoms": "Si2–N3", "group": "NH₂", "length_ang": 1.716, "bond_order": 0.8, "charge": -1.06, "hydrogen_bonds_accepted": 0, "angle_from_the_leaving_atom": 106}, {"atoms": "Si2–O5", "group": "OH", "length_ang": 1.669, "bond_order": 0.7, "charge": -0.93, "hydrogen_bonds_accepted": 0, "angle_from_the_leaving_atom": 119}], "highest_filled_eV": -9.306, "lowest_empty_eV": 0.772}, "etchant_with_its_waters": {"molecules": "HF + H₃O⁺ + 3 H₂O", "highest_filled_eV": -12.274, "imaginary_modes_counted_as_real_per_cm": ["30i"]}}, "mechanism": "associative: the centre takes a new group, and the bond breaks afterwards", "lowest_path_found": [{"point": "the reactants' complex", "molecules": "SiH₉N₃O²⁺ + F⁻ + 4 H₂O", "free_energy_at_25_C_kJ_per_mol": {"ωB97M-V": -32.2, "PBE0-D3(BJ)": -41.3, "r²SCAN-D4": -40.3, "LC-ωPBE-D3(BJ)": -37.5, "CCSD(T)": -28.9, "ωB97M-V in C-PCM": -40.4}, "energy_without_thermal_terms_by_ωB97M-V_kJ_per_mol": -101.4, "centre": "Si2", "centre's_charge": 1.88, "centre's_neighbours": [{"atoms": "Si2–N5", "group": "NH₃, which leaves", "length_ang": 1.814, "bond_order": 0.58, "charge": -0.83, "hydrogen_bonds_accepted": 0}, {"atoms": "Si2–N1", "group": "NH₃", "length_ang": 1.813, "bond_order": 0.59, "charge": -0.81, "hydrogen_bonds_accepted": 0, "angle_from_the_leaving_atom": 101}, {"atoms": "Si2–N3", "group": "NH₂", "length_ang": 1.669, "bond_order": 0.91, "charge": -1.05, "hydrogen_bonds_accepted": 0, "angle_from_the_leaving_atom": 113}, {"atoms": "Si2–O4", "group": "OH", "length_ang": 1.585, "bond_order": 0.93, "charge": -0.94, "hydrogen_bonds_accepted": 0, "angle_from_the_leaving_atom": 108}]}, {"point": "saddle 1", "what": "Between the two ends of its descents, Si2–F6 forms.", "unstable_mode_per_cm": "92i", "that_mode_mostly_changes": ["Si2–F6"], "free_energy_at_25_C_kJ_per_mol": {"ωB97M-V": -21.4, "PBE0-D3(BJ)": -22.6, "r²SCAN-D4": -25.7, "LC-ωPBE-D3(BJ)": -23.6, "CCSD(T)": -17.2, "ωB97M-V in C-PCM": -27.0}, "energy_without_thermal_terms_by_ωB97M-V_kJ_per_mol": -95.1, "centre": "Si2", "centre's_charge": 1.86, "centre's_neighbours": [{"atoms": "Si2–N5", "group": "NH₃, which leaves", "length_ang": 1.816, "bond_order": 0.57, "charge": -0.81, "hydrogen_bonds_accepted": 0}, {"atoms": "Si2–N1", "group": "NH₃", "length_ang": 1.814, "bond_order": 0.6, "charge": -0.8, "hydrogen_bonds_accepted": 0, "angle_from_the_leaving_atom": 101}, {"atoms": "Si2–N3", "group": "NH₂", "length_ang": 1.666, "bond_order": 0.91, "charge": -1.04, "hydrogen_bonds_accepted": 0, "angle_from_the_leaving_atom": 114}, {"atoms": "Si2–O4", "group": "OH", "length_ang": 1.6, "bond_order": 0.88, "charge": -0.91, "hydrogen_bonds_accepted": 0, "angle_from_the_leaving_atom": 107}, {"atoms": "Si2–F6", "group": "F", "length_ang": 2.831, "bond_order": 0.06, "charge": -0.71, "hydrogen_bonds_accepted": 3, "angle_from_the_leaving_atom": 64}]}, {"point": "intermediate 1", "what": "an adduct", "molecules": "SiH₉N₃OF⁺ + 4 H₂O", "free_energy_at_25_C_kJ_per_mol": {"ωB97M-V": -126.9, "PBE0-D3(BJ)": -122.8, "r²SCAN-D4": -127.5, "LC-ωPBE-D3(BJ)": -124.7, "CCSD(T)": -133.5, "ωB97M-V in C-PCM": -134.2}, "energy_without_thermal_terms_by_ωB97M-V_kJ_per_mol": -215.8, "note": "It's the same molecule as intermediate 7, but for its conformer and any protons away from the centre, with a like group named as the one that leaves. So no saddle need be crossed between them.", "centre": "Si2", "centre's_charge": 1.85, "centre's_neighbours": [{"atoms": "Si2–N5", "group": "NH₃, which leaves", "length_ang": 1.94, "bond_order": 0.47, "charge": -0.77, "hydrogen_bonds_accepted": 0}, {"atoms": "Si2–N1", "group": "NH₂", "length_ang": 1.717, "bond_order": 0.81, "charge": -1.03, "hydrogen_bonds_accepted": 1, "angle_from_the_leaving_atom": 91}, {"atoms": "Si2–N3", "group": "NH₃", "length_ang": 1.944, "bond_order": 0.46, "charge": -0.76, "hydrogen_bonds_accepted": 0, "angle_from_the_leaving_atom": 176}, {"atoms": "Si2–O4", "group": "OH", "length_ang": 1.649, "bond_order": 0.74, "charge": -0.91, "hydrogen_bonds_accepted": 1, "angle_from_the_leaving_atom": 93}, {"atoms": "Si2–F6", "group": "F", "length_ang": 1.64, "bond_order": 0.58, "charge": -0.6, "hydrogen_bonds_accepted": 0, "angle_from_the_leaving_atom": 88}]}, {"point": "saddle 2", "what": "Between the two ends of its descents, Si2–N5 breaks.", "unstable_mode_per_cm": "125i", "that_mode_mostly_changes": ["Si2–N5"], "free_energy_at_25_C_kJ_per_mol": {"ωB97M-V": -79.1, "PBE0-D3(BJ)": -72.4, "r²SCAN-D4": -76.6, "LC-ωPBE-D3(BJ)": -71.4, "CCSD(T)": -83.1, "ωB97M-V in C-PCM": -90.9}, "energy_without_thermal_terms_by_ωB97M-V_kJ_per_mol": -142.5, "centre": "Si2", "centre's_charge": 1.93, "centre's_neighbours": [{"atoms": "Si2–N5", "group": "NH₃, which leaves", "length_ang": 2.928, "bond_order": 0.08, "charge": -0.86, "hydrogen_bonds_accepted": 0}, {"atoms": "Si2–N1", "group": "NH₂", "length_ang": 1.667, "bond_order": 0.91, "charge": -1.05, "hydrogen_bonds_accepted": 0, "angle_from_the_leaving_atom": 78}, {"atoms": "Si2–N3", "group": "NH₃", "length_ang": 1.819, "bond_order": 0.56, "charge": -0.81, "hydrogen_bonds_accepted": 0, "angle_from_the_leaving_atom": 73}, {"atoms": "Si2–O4", "group": "OH", "length_ang": 1.607, "bond_order": 0.81, "charge": -0.9, "hydrogen_bonds_accepted": 1, "angle_from_the_leaving_atom": 77}, {"atoms": "Si2–F6", "group": "F", "length_ang": 1.619, "bond_order": 0.61, "charge": -0.59, "hydrogen_bonds_accepted": 0, "angle_from_the_leaving_atom": 171}]}, {"point": "the products' complex", "molecules": "SiH₉N₂O₃F + NH₄⁺ + 2 H₂O", "free_energy_at_25_C_kJ_per_mol": {"ωB97M-V": -184.1, "PBE0-D3(BJ)": -172.4, "r²SCAN-D4": -183.6, "LC-ωPBE-D3(BJ)": -183.5, "CCSD(T)": -188.5, "ωB97M-V in C-PCM": -194.1}, "energy_without_thermal_terms_by_ωB97M-V_kJ_per_mol": -265.2, "centre": "Si2", "centre's_charge": 1.85, "centre's_neighbours": [{"atoms": "Si2–N5", "group": "NH₄, which leaves", "length_ang": 3.964, "bond_order": 0, "charge": -0.62, "hydrogen_bonds_accepted": 0}, {"atoms": "Si2–N1", "group": "NH₃", "length_ang": 1.973, "bond_order": 0.42, "charge": -0.76, "hydrogen_bonds_accepted": 0}, {"atoms": "Si2–N3", "group": "NH₃", "length_ang": 1.958, "bond_order": 0.44, "charge": -0.76, "hydrogen_bonds_accepted": 0}, {"atoms": "Si2–O4", "group": "OH", "length_ang": 1.741, "bond_order": 0.6, "charge": -0.96, "hydrogen_bonds_accepted": 0}, {"atoms": "Si2–F6", "group": "F", "length_ang": 1.727, "bond_order": 0.48, "charge": -0.66, "hydrogen_bonds_accepted": 0}, {"atoms": "Si2–O7", "group": "OH", "length_ang": 1.757, "bond_order": 0.57, "charge": -0.9, "hydrogen_bonds_accepted": 1}, {"atoms": "Si2–O10", "group": "OH", "length_ang": 1.745, "bond_order": 0.56, "charge": -0.91, "hydrogen_bonds_accepted": 1}]}], "barrier": {"at_25_C_kJ_per_mol": {"ωB97M-V": 47.8, "PBE0-D3(BJ)": 50.4, "r²SCAN-D4": 50.9, "LC-ωPBE-D3(BJ)": 53.3, "CCSD(T)": 50.4, "ωB97M-V in C-PCM": 44.2}, "range_over_the_methods_kJ_per_mol": 9.1, "that_range_as_percent_of_ωB97M-V's_barrier": 19, "by_ωB97M-V_it_runs": "from intermediate 1 to saddle 2", "its_parts_by_ωB97M-V_kJ_per_mol": {"energy_in_a_vacuum": 32.4, "the_continuum": 40.9, "zero_point_energy": -18.3, "thermal_enthalpy": 4.6, "minus_T_times_entropy": -11.7}, "the_same_rise_by_the_structures'_B3LYP-D4_kJ_per_mol": 37.1}, "rates": [{"celsius": 25, "barrier_by_ωB97M-V_kJ_per_mol": 47.8, "log10_of_the_rate_per_second_with_1_mol_per_L_of_etchant_with_its_parts_together": {"ωB97M-V": 4.4, "PBE0-D3(BJ)": 4.0, "r²SCAN-D4": 3.9, "LC-ωPBE-D3(BJ)": 3.5, "CCSD(T)": 4.0, "ωB97M-V in C-PCM": 5.1}}, {"celsius": 80, "barrier_by_ωB97M-V_kJ_per_mol": 46.0, "log10_of_the_rate_per_second_with_1_mol_per_L_of_etchant_with_its_parts_together": {"ωB97M-V": 6.1, "PBE0-D3(BJ)": 5.7, "r²SCAN-D4": 5.6, "LC-ωPBE-D3(BJ)": 5.3, "CCSD(T)": 5.7, "ωB97M-V in C-PCM": 6.6}}], "another_path": {"mechanism": "associative: the centre takes a new group, and the bond breaks afterwards", "points": ["the reactants' complex", {"point": "saddle 3", "what": "Between the two ends of its descents, Si2–O7 forms.", "unstable_mode_per_cm": "55i", "that_mode_mostly_changes": ["Si2–O7"], "free_energy_at_25_C_kJ_per_mol": {"ωB97M-V": -19.7, "PBE0-D3(BJ)": -18.0, "r²SCAN-D4": -20.3, "LC-ωPBE-D3(BJ)": -21.1, "CCSD(T)": -17.6, "ωB97M-V in C-PCM": -26.3}, "energy_without_thermal_terms_by_ωB97M-V_kJ_per_mol": -84.3, "centre": "Si2", "centre's_charge": 1.85, "centre's_neighbours": [{"atoms": "Si2–N5", "group": "NH₃, which leaves", "length_ang": 1.826, "bond_order": 0.57, "charge": -0.8, "hydrogen_bonds_accepted": 0}, {"atoms": "Si2–N1", "group": "NH₂", "length_ang": 1.664, "bond_order": 0.93, "charge": -1.04, "hydrogen_bonds_accepted": 0, "angle_from_the_leaving_atom": 115}, {"atoms": "Si2–N3", "group": "NH₃", "length_ang": 1.814, "bond_order": 0.59, "charge": -0.81, "hydrogen_bonds_accepted": 0, "angle_from_the_leaving_atom": 102}, {"atoms": "Si2–O4", "group": "OH", "length_ang": 1.59, "bond_order": 0.9, "charge": -0.93, "hydrogen_bonds_accepted": 0, "angle_from_the_leaving_atom": 102}, {"atoms": "Si2–O7", "group": "OH₂", "length_ang": 3.216, "bond_order": 0, "charge": -0.83, "hydrogen_bonds_accepted": 0, "angle_from_the_leaving_atom": 86}]}, {"point": "intermediate 2", "what": "an adduct", "molecules": "SiH₁₁N₃O₂²⁺ + F⁻ + 3 H₂O", "free_energy_at_25_C_kJ_per_mol": {"ωB97M-V": -52.3, "PBE0-D3(BJ)": -53.7, "r²SCAN-D4": -58.5, "LC-ωPBE-D3(BJ)": -57.9, "CCSD(T)": -51.0, "ωB97M-V in C-PCM": -56.8}, "energy_without_thermal_terms_by_ωB97M-V_kJ_per_mol": -134.3, "centre": "Si2", "centre's_charge": 1.8, "centre's_neighbours": [{"atoms": "Si2–N5", "group": "NH₃, which leaves", "length_ang": 1.867, "bond_order": 0.52, "charge": -0.8, "hydrogen_bonds_accepted": 0}, {"atoms": "Si2–N1", "group": "NH₂", "length_ang": 1.692, "bond_order": 0.9, "charge": -1.03, "hydrogen_bonds_accepted": 0, "angle_from_the_leaving_atom": 119}, {"atoms": "Si2–N3", "group": "NH₃", "length_ang": 1.967, "bond_order": 0.44, "charge": -0.77, "hydrogen_bonds_accepted": 0, "angle_from_the_leaving_atom": 89}, {"atoms": "Si2–O4", "group": "OH", "length_ang": 1.631, "bond_order": 0.79, "charge": -0.95, "hydrogen_bonds_accepted": 0, "angle_from_the_leaving_atom": 112}, {"atoms": "Si2–O7", "group": "OH₂", "length_ang": 1.832, "bond_order": 0.46, "charge": -0.73, "hydrogen_bonds_accepted": 0, "angle_from_the_leaving_atom": 88}]}, {"point": "saddle 4", "what": "Between the two ends of its descents, H12 moves from O9 to F6 and H24 moves from O7 to O9.", "unstable_mode_per_cm": "530i", "that_mode_mostly_changes": ["O7–H24", "O9–H24"], "free_energy_at_25_C_kJ_per_mol": {"ωB97M-V": -56.3, "PBE0-D3(BJ)": -59.4, "r²SCAN-D4": -66.5, "LC-ωPBE-D3(BJ)": -62.8, "CCSD(T)": -54.6, "ωB97M-V in C-PCM": -61.9}, "energy_without_thermal_terms_by_ωB97M-V_kJ_per_mol": -129.1, "note": "By ωB97M-V, with the thermal terms, it lies under a neighbouring minimum, and so is no barrier from that side.", "centre": "Si2", "centre's_charge": 1.8, "centre's_neighbours": [{"atoms": "Si2–N5", "group": "NH₃, which leaves", "length_ang": 1.876, "bond_order": 0.51, "charge": -0.79, "hydrogen_bonds_accepted": 0}, {"atoms": "Si2–N1", "group": "NH₂", "length_ang": 1.699, "bond_order": 0.88, "charge": -1.03, "hydrogen_bonds_accepted": 0, "angle_from_the_leaving_atom": 119}, {"atoms": "Si2–N3", "group": "NH₃", "length_ang": 1.996, "bond_order": 0.42, "charge": -0.77, "hydrogen_bonds_accepted": 0, "angle_from_the_leaving_atom": 87}, {"atoms": "Si2–O4", "group": "OH", "length_ang": 1.647, "bond_order": 0.76, "charge": -0.94, "hydrogen_bonds_accepted": 0, "angle_from_the_leaving_atom": 110}, {"atoms": "Si2–O7", "group": "OH", "length_ang": 1.764, "bond_order": 0.54, "charge": -0.81, "hydrogen_bonds_accepted": 1, "angle_from_the_leaving_atom": 89}], "other_changing_bonds": [{"atoms": "F6–H12", "length_ang": 1.383, "bond_order": 0.23}, {"atoms": "O7–H24", "length_ang": 1.241, "bond_order": 0.39}, {"atoms": "O9–H12", "length_ang": 1.051, "bond_order": 0.61}, {"atoms": "O9–H24", "length_ang": 1.173, "bond_order": 0.45}], "other_imaginary_modes_counted_as_real_per_cm": ["76i"]}, {"point": "intermediate 3", "what": "an adduct", "molecules": "SiH₁₀N₃O₂⁺ + HF + 3 H₂O", "free_energy_at_25_C_kJ_per_mol": {"ωB97M-V": -100.2, "PBE0-D3(BJ)": -98.7, "r²SCAN-D4": -105.1, "LC-ωPBE-D3(BJ)": -102.6, "CCSD(T)": -102.9, "ωB97M-V in C-PCM": -105.3}, "energy_without_thermal_terms_by_ωB97M-V_kJ_per_mol": -181.9, "note": "It's the same molecule as intermediate 4, but for its conformer and any protons away from the centre, with a like group named as the one that leaves. So no saddle need be crossed between them.", "centre": "Si2", "centre's_charge": 1.79, "centre's_neighbours": [{"atoms": "Si2–N5", "group": "NH₃, which leaves", "length_ang": 1.961, "bond_order": 0.45, "charge": -0.76, "hydrogen_bonds_accepted": 0}, {"atoms": "Si2–N1", "group": "NH₃", "length_ang": 1.957, "bond_order": 0.45, "charge": -0.76, "hydrogen_bonds_accepted": 0, "angle_from_the_leaving_atom": 179}, {"atoms": "Si2–N3", "group": "NH₂", "length_ang": 1.704, "bond_order": 0.85, "charge": -1.04, "hydrogen_bonds_accepted": 0, "angle_from_the_leaving_atom": 91}, {"atoms": "Si2–O4", "group": "OH", "length_ang": 1.68, "bond_order": 0.68, "charge": -0.88, "hydrogen_bonds_accepted": 1, "angle_from_the_leaving_atom": 92}, {"atoms": "Si2–O7", "group": "OH", "length_ang": 1.669, "bond_order": 0.7, "charge": -0.9, "hydrogen_bonds_accepted": 1, "angle_from_the_leaving_atom": 87}]}, {"point": "intermediate 4", "what": "an adduct", "molecules": "SiH₁₀N₃O₂⁺ + HF + 3 H₂O", "free_energy_at_25_C_kJ_per_mol": {"ωB97M-V": -97.5, "PBE0-D3(BJ)": -94.7, "r²SCAN-D4": -98.4, "LC-ωPBE-D3(BJ)": -98.9, "CCSD(T)": -101.9, "ωB97M-V in C-PCM": -106.0}, "energy_without_thermal_terms_by_ωB97M-V_kJ_per_mol": -178.4, "note": "It's the same molecule as intermediate 3, but for its conformer and any protons away from the centre, with a like group named as the one that leaves. So no saddle need be crossed between them.", "centre": "Si2", "centre's_charge": 1.79, "centre's_neighbours": [{"atoms": "Si2–N5", "group": "NH₂, which leaves", "length_ang": 1.707, "bond_order": 0.85, "charge": -1.04, "hydrogen_bonds_accepted": 0}, {"atoms": "Si2–N1", "group": "NH₃", "length_ang": 1.954, "bond_order": 0.44, "charge": -0.76, "hydrogen_bonds_accepted": 0, "angle_from_the_leaving_atom": 91}, {"atoms": "Si2–N3", "group": "NH₃", "length_ang": 1.963, "bond_order": 0.46, "charge": -0.77, "hydrogen_bonds_accepted": 0, "angle_from_the_leaving_atom": 90}, {"atoms": "Si2–O4", "group": "OH", "length_ang": 1.671, "bond_order": 0.7, "charge": -0.92, "hydrogen_bonds_accepted": 0, "angle_from_the_leaving_atom": 123}, {"atoms": "Si2–O8", "group": "OH", "length_ang": 1.672, "bond_order": 0.69, "charge": -0.9, "hydrogen_bonds_accepted": 1, "angle_from_the_leaving_atom": 122}]}, {"point": "saddle 5", "what": "Between the two ends of its descents, H23 moves from O7 to N5 and H25 moves from F6 to O7.", "unstable_mode_per_cm": "730i", "that_mode_mostly_changes": ["N5–H23", "O7–H23"], "free_energy_at_25_C_kJ_per_mol": {"ωB97M-V": -85.6, "PBE0-D3(BJ)": -91.8, "r²SCAN-D4": -99.4, "LC-ωPBE-D3(BJ)": -92.7, "CCSD(T)": -84.1, "ωB97M-V in C-PCM": -89.5}, "energy_without_thermal_terms_by_ωB97M-V_kJ_per_mol": -165.0, "centre": "Si2", "centre's_charge": 1.82, "centre's_neighbours": [{"atoms": "Si2–N5", "group": "NH₂, which leaves", "length_ang": 1.787, "bond_order": 0.65, "charge": -0.93, "hydrogen_bonds_accepted": 1}, {"atoms": "Si2–N1", "group": "NH₃", "length_ang": 1.952, "bond_order": 0.47, "charge": -0.78, "hydrogen_bonds_accepted": 0, "angle_from_the_leaving_atom": 89}, {"atoms": "Si2–N3", "group": "NH₃", "length_ang": 1.95, "bond_order": 0.45, "charge": -0.77, "hydrogen_bonds_accepted": 0, "angle_from_the_leaving_atom": 91}, {"atoms": "Si2–O4", "group": "OH", "length_ang": 1.66, "bond_order": 0.74, "charge": -0.91, "hydrogen_bonds_accepted": 0, "angle_from_the_leaving_atom": 121}, {"atoms": "Si2–O8", "group": "OH", "length_ang": 1.642, "bond_order": 0.77, "charge": -0.93, "hydrogen_bonds_accepted": 0, "angle_from_the_leaving_atom": 117}], "other_changing_bonds": [{"atoms": "N5–H23", "length_ang": 1.382, "bond_order": 0.35}, {"atoms": "F6–H25", "length_ang": 1.312, "bond_order": 0.27}, {"atoms": "O7–H23", "length_ang": 1.153, "bond_order": 0.49}, {"atoms": "O7–H25", "length_ang": 1.084, "bond_order": 0.56}]}, {"point": "intermediate 5", "what": "an adduct", "molecules": "SiH₁₁N₃O₂²⁺ + F⁻ + 3 H₂O", "free_energy_at_25_C_kJ_per_mol": {"ωB97M-V": -101.0, "PBE0-D3(BJ)": -99.7, "r²SCAN-D4": -107.6, "LC-ωPBE-D3(BJ)": -105.2, "CCSD(T)": -101.7, "ωB97M-V in C-PCM": -102.6}, "energy_without_thermal_terms_by_ωB97M-V_kJ_per_mol": -197.2, "centre": "Si2", "centre's_charge": 1.84, "centre's_neighbours": [{"atoms": "Si2–N5", "group": "NH₃, which leaves", "length_ang": 1.937, "bond_order": 0.47, "charge": -0.77, "hydrogen_bonds_accepted": 0}, {"atoms": "Si2–N1", "group": "NH₃", "length_ang": 1.852, "bond_order": 0.55, "charge": -0.8, "hydrogen_bonds_accepted": 0, "angle_from_the_leaving_atom": 89}, {"atoms": "Si2–N3", "group": "NH₃", "length_ang": 1.935, "bond_order": 0.49, "charge": -0.78, "hydrogen_bonds_accepted": 0, "angle_from_the_leaving_atom": 178}, {"atoms": "Si2–O4", "group": "OH", "length_ang": 1.646, "bond_order": 0.77, "charge": -0.9, "hydrogen_bonds_accepted": 0, "angle_from_the_leaving_atom": 87}, {"atoms": "Si2–O7", "group": "OH", "length_ang": 1.631, "bond_order": 0.8, "charge": -0.93, "hydrogen_bonds_accepted": 0, "angle_from_the_leaving_atom": 88}]}, {"point": "saddle 6", "what": "Between the two ends of its descents, Si2–F6 forms.", "unstable_mode_per_cm": "138i", "that_mode_mostly_changes": ["Si2–F6"], "free_energy_at_25_C_kJ_per_mol": {"ωB97M-V": -81.1, "PBE0-D3(BJ)": -75.2, "r²SCAN-D4": -80.6, "LC-ωPBE-D3(BJ)": -82.7, "CCSD(T)": -81.7, "ωB97M-V in C-PCM": -85.8}, "energy_without_thermal_terms_by_ωB97M-V_kJ_per_mol": -163.4, "centre": "Si2", "centre's_charge": 1.83, "centre's_neighbours": [{"atoms": "Si2–N5", "group": "NH₃, which leaves", "length_ang": 1.93, "bond_order": 0.49, "charge": -0.77, "hydrogen_bonds_accepted": 0}, {"atoms": "Si2–N1", "group": "NH₃", "length_ang": 1.925, "bond_order": 0.49, "charge": -0.77, "hydrogen_bonds_accepted": 0, "angle_from_the_leaving_atom": 172}, {"atoms": "Si2–N3", "group": "NH₃", "length_ang": 1.884, "bond_order": 0.53, "charge": -0.78, "hydrogen_bonds_accepted": 0, "angle_from_the_leaving_atom": 86}, {"atoms": "Si2–O4", "group": "OH", "length_ang": 1.65, "bond_order": 0.75, "charge": -0.91, "hydrogen_bonds_accepted": 0, "angle_from_the_leaving_atom": 96}, {"atoms": "Si2–F6", "group": "F", "length_ang": 2.595, "bond_order": 0.1, "charge": -0.7, "hydrogen_bonds_accepted": 2, "angle_from_the_leaving_atom": 86}, {"atoms": "Si2–O7", "group": "OH", "length_ang": 1.665, "bond_order": 0.71, "charge": -0.93, "hydrogen_bonds_accepted": 0, "angle_from_the_leaving_atom": 91}]}, {"point": "intermediate 6", "what": "an adduct", "molecules": "SiH₁₁N₃O₂F⁺ + 3 H₂O", "free_energy_at_25_C_kJ_per_mol": {"ωB97M-V": -167.9, "PBE0-D3(BJ)": -158.7, "r²SCAN-D4": -165.8, "LC-ωPBE-D3(BJ)": -168.3, "CCSD(T)": -173.5, "ωB97M-V in C-PCM": -179.6}, "energy_without_thermal_terms_by_ωB97M-V_kJ_per_mol": -258.9, "centre": "Si2", "centre's_charge": 1.83, "centre's_neighbours": [{"atoms": "Si2–N5", "group": "NH₃, which leaves", "length_ang": 1.96, "bond_order": 0.45, "charge": -0.76, "hydrogen_bonds_accepted": 0}, {"atoms": "Si2–N1", "group": "NH₃", "length_ang": 1.951, "bond_order": 0.47, "charge": -0.76, "hydrogen_bonds_accepted": 0, "angle_from_the_leaving_atom": 86}, {"atoms": "Si2–N3", "group": "NH₃", "length_ang": 1.948, "bond_order": 0.46, "charge": -0.76, "hydrogen_bonds_accepted": 0, "angle_from_the_leaving_atom": 174}, {"atoms": "Si2–O4", "group": "OH", "length_ang": 1.72, "bond_order": 0.6, "charge": -0.91, "hydrogen_bonds_accepted": 1, "angle_from_the_leaving_atom": 92}, {"atoms": "Si2–F6", "group": "F", "length_ang": 1.705, "bond_order": 0.5, "charge": -0.65, "hydrogen_bonds_accepted": 0, "angle_from_the_leaving_atom": 87}, {"atoms": "Si2–O10", "group": "OH", "length_ang": 1.726, "bond_order": 0.61, "charge": -0.9, "hydrogen_bonds_accepted": 1, "angle_from_the_leaving_atom": 92}]}, {"point": "saddle 7", "what": "Between the two ends of its descents, Si2–N5 breaks.", "unstable_mode_per_cm": "142i", "that_mode_mostly_changes": ["Si2–N5"], "free_energy_at_25_C_kJ_per_mol": {"ωB97M-V": -128.7, "PBE0-D3(BJ)": -115.0, "r²SCAN-D4": -125.2, "LC-ωPBE-D3(BJ)": -121.8, "CCSD(T)": -134.0, "ωB97M-V in C-PCM": -137.4}, "energy_without_thermal_terms_by_ωB97M-V_kJ_per_mol": -206.1, "centre": "Si2", "centre's_charge": 1.88, "centre's_neighbours": [{"atoms": "Si2–N5", "group": "NH₃, which leaves", "length_ang": 2.765, "bond_order": 0.12, "charge": -0.84, "hydrogen_bonds_accepted": 0}, {"atoms": "Si2–N1", "group": "NH₃", "length_ang": 1.913, "bond_order": 0.48, "charge": -0.76, "hydrogen_bonds_accepted": 0, "angle_from_the_leaving_atom": 97}, {"atoms": "Si2–N3", "group": "NH₃", "length_ang": 1.939, "bond_order": 0.47, "charge": -0.76, "hydrogen_bonds_accepted": 0, "angle_from_the_leaving_atom": 81}, {"atoms": "Si2–O4", "group": "OH", "length_ang": 1.672, "bond_order": 0.71, "charge": -0.91, "hydrogen_bonds_accepted": 0, "angle_from_the_leaving_atom": 76}, {"atoms": "Si2–F6", "group": "F", "length_ang": 1.649, "bond_order": 0.56, "charge": -0.62, "hydrogen_bonds_accepted": 0, "angle_from_the_leaving_atom": 171}, {"atoms": "Si2–O8", "group": "OH", "length_ang": 1.667, "bond_order": 0.71, "charge": -0.89, "hydrogen_bonds_accepted": 1, "angle_from_the_leaving_atom": 76}]}, "the products' complex"], "barrier_at_25_C_kJ_per_mol": {"ωB97M-V": 39.2, "PBE0-D3(BJ)": 43.7, "r²SCAN-D4": 40.6, "LC-ωPBE-D3(BJ)": 46.4, "CCSD(T)": 39.6, "ωB97M-V in C-PCM": 42.2}}, "other_minima": [{"point": "intermediate 7", "what": "an adduct", "molecules": "SiH₉N₃OF⁺ + 4 H₂O", "free_energy_at_25_C_kJ_per_mol": {"ωB97M-V": -124.1, "PBE0-D3(BJ)": -120.9, "r²SCAN-D4": -124.0, "LC-ωPBE-D3(BJ)": -122.6, "CCSD(T)": -131.2, "ωB97M-V in C-PCM": -135.1}, "energy_without_thermal_terms_by_ωB97M-V_kJ_per_mol": -208.2, "note": "It's the same molecule as intermediate 1, but for its conformer and any protons away from the centre, with a like group named as the one that leaves. So no saddle need be crossed between them.", "centre": "Si2", "centre's_charge": 1.85, "centre's_neighbours": [{"atoms": "Si2–N5", "group": "NH₂, which leaves", "length_ang": 1.723, "bond_order": 0.79, "charge": -1.02, "hydrogen_bonds_accepted": 1}, {"atoms": "Si2–N1", "group": "NH₃", "length_ang": 1.951, "bond_order": 0.45, "charge": -0.77, "hydrogen_bonds_accepted": 0, "angle_from_the_leaving_atom": 91}, {"atoms": "Si2–N3", "group": "NH₃", "length_ang": 1.94, "bond_order": 0.47, "charge": -0.77, "hydrogen_bonds_accepted": 0, "angle_from_the_leaving_atom": 91}, {"atoms": "Si2–O4", "group": "OH", "length_ang": 1.64, "bond_order": 0.77, "charge": -0.94, "hydrogen_bonds_accepted": 0, "angle_from_the_leaving_atom": 124}, {"atoms": "Si2–F6", "group": "F", "length_ang": 1.642, "bond_order": 0.58, "charge": -0.6, "hydrogen_bonds_accepted": 0, "angle_from_the_leaving_atom": 120}]}], "ways_into_side_wells": [{"from": "intermediate 5", "to": "an adduct", "point": "saddle 8", "what": "Between the two ends of its descents, Si2–O9 forms and H24 moves from O9 to F6.", "unstable_mode_per_cm": "112i", "that_mode_mostly_changes": ["Si2–O9"], "free_energy_at_25_C_kJ_per_mol": {"ωB97M-V": -71.5, "PBE0-D3(BJ)": -67.9, "r²SCAN-D4": -73.8, "LC-ωPBE-D3(BJ)": -74.7, "CCSD(T)": -69.9, "ωB97M-V in C-PCM": -77.5}, "energy_without_thermal_terms_by_ωB97M-V_kJ_per_mol": -162.7, "centre": "Si2", "centre's_charge": 1.81, "centre's_neighbours": [{"atoms": "Si2–N5", "group": "NH₃, which leaves", "length_ang": 1.931, "bond_order": 0.48, "charge": -0.76, "hydrogen_bonds_accepted": 0}, {"atoms": "Si2–N1", "group": "NH₃", "length_ang": 1.894, "bond_order": 0.53, "charge": -0.78, "hydrogen_bonds_accepted": 0, "angle_from_the_leaving_atom": 86}, {"atoms": "Si2–N3", "group": "NH₃", "length_ang": 1.895, "bond_order": 0.53, "charge": -0.78, "hydrogen_bonds_accepted": 0, "angle_from_the_leaving_atom": 168}, {"atoms": "Si2–O4", "group": "OH", "length_ang": 1.655, "bond_order": 0.73, "charge": -0.92, "hydrogen_bonds_accepted": 0, "angle_from_the_leaving_atom": 98}, {"atoms": "Si2–O7", "group": "OH", "length_ang": 1.667, "bond_order": 0.73, "charge": -0.9, "hydrogen_bonds_accepted": 0, "angle_from_the_leaving_atom": 86}, {"atoms": "Si2–O9", "group": "OH₂", "length_ang": 2.672, "bond_order": 0.11, "charge": -0.81, "hydrogen_bonds_accepted": 0, "angle_from_the_leaving_atom": 83}]}], "net_reaction": {"about": "That bond's reaction with the neutral reagent, between separate molecules in the continuum with no explicit water, each at 1 mol/L but for water, which is pure. Against eight measured equilibria, ωB97M-V's net reactions are 28 kJ/mol (109%) too favourable for the four in which HF replaces a borate's OH, and 6 (47%) off on average for the rest. Against the NBS tables (Wagman et al., J. Phys. Chem. Ref. Data 11, Suppl. 2, 1982), ωB97M-V in SMD hydrates a lone HF 14 kJ/mol (43%) too weakly, and a water 4 kJ/mol (16%) too strongly, which by itself makes the side with HF too high.", "smiles": "F + N[Si](N)(N)O >> N + N[Si](N)(O)F", "free_energy_at_25_C_kJ_per_mol": {"ωB97M-V": -93.7, "PBE0-D3(BJ)": -89.7, "r²SCAN-D4": -97.8, "LC-ωPBE-D3(BJ)": -90.5, "CCSD(T)": -92.8, "ωB97M-V in C-PCM": -95.4}, "energy_without_thermal_terms_by_ωB97M-V_kJ_per_mol": -90.4}, "other_saddles_or_held_points": {"about": "These are the structures' own B3LYP-D4 energies, with no thermal terms, above the reactants' complex. None is on the paths above.", "list": [{"between": ["an adduct", "an adduct"], "is_a_saddle": true, "energy_kJ_per_mol": -31.6, "changing_bonds_ang": ["O–H 1.29", "O–H 1.14"]}, {"between": ["intermediate 6", "an adduct"], "is_a_saddle": true, "energy_kJ_per_mol": -27.6, "changing_bonds_ang": ["N–H 1.45", "O–H 1.11", "O–H 1.32", "O–H 1.12"]}, {"between": ["intermediate 5", "an adduct"], "is_a_saddle": true, "energy_kJ_per_mol": -27.0, "changing_bonds_ang": ["Si–O 2.77"]}, {"between": ["intermediate 1", "an adduct"], "is_a_saddle": true, "energy_kJ_per_mol": -19.8, "changing_bonds_ang": ["Si–O 2.64"]}, {"between": ["intermediate 7", "an adduct"], "is_a_saddle": true, "energy_kJ_per_mol": -19.4, "changing_bonds_ang": ["Si–O 2.90"]}, {"between": ["the reactants' complex", "an adduct"], "is_a_saddle": true, "energy_kJ_per_mol": 21.4, "changing_bonds_ang": ["Si–O 2.76"]}]}, "starts_in_the_search": 8278, "series": ["Si–NH₂, with NH₂ or OH on the centre, in which what changes is the number of OH groups on the centre", "Si(NH₂)₂(OH)–NH₂ with each etchant"], "structures_ang": {"the separate cluster": ["N 0.001 1.604 -0.238", "Si 0.127 -0.075 0.105", "N -1.036 -0.932 1.031", "N 0.137 -0.829 -1.426", "O 1.470 -0.211 1.086", "H -0.708 1.931 -0.892", "H 0.132 2.283 0.509", "H -1.070 -0.804 2.040", "H -1.974 -1.060 0.658", "H 0.073 -1.840 -1.516", "H 0.624 -0.414 -2.216", "H 2.225 0.349 0.857"], "the reactants' complex": ["N 1.652 -0.419 -1.834", "Si 0.850 0.941 -0.941", "N 1.097 2.331 -1.832", "O 1.365 0.947 0.558", "N -0.879 0.395 -0.946", "F -0.068 1.268 2.479", "O -2.087 2.039 0.967", "O 1.158 -2.838 -0.660", "O -1.025 -1.114 2.969", "O -1.178 -2.026 0.452", "H 2.672 -0.283 -1.882", "H 1.335 -0.504 -2.812", "H 1.137 3.250 -1.394", "H 0.965 2.385 -2.841", "H -1.448 1.061 -0.357", "H -1.025 -0.551 -0.505", "H -1.307 0.371 -1.882", "H -0.390 -1.592 3.523", "H -1.380 1.846 1.636", "H -2.043 2.995 0.813", "H 0.759 1.083 1.412", "H 0.312 -2.650 -0.181", "H 1.493 -1.370 -1.375", "H 1.802 -3.060 0.030", "H -0.638 -0.206 2.844", "H -1.985 -2.553 0.350", "H -1.142 -1.749 1.410"], "saddle 1": ["N 1.007 2.180 -0.629", "Si -0.386 1.064 -0.307", "N -0.316 -0.040 -1.553", "O -1.659 2.006 -0.079", "N 0.088 0.388 1.310", "F -2.015 -1.040 0.660", "O -0.302 -2.993 0.324", "O 2.011 -1.621 0.731", "O -3.830 0.744 0.596", "O 3.162 0.452 -0.688", "H 0.908 2.692 -1.517", "H 1.137 2.893 0.102", "H -0.935 -0.846 -1.585", "H 0.495 -0.132 -2.161", "H 0.215 1.083 2.056", "H -0.713 -0.237 1.552", "H 0.932 -0.229 1.267", "H -4.456 0.598 -0.130", "H -1.003 -2.291 0.419", "H -0.424 -3.358 -0.564", "H -2.566 1.616 0.148", "H 2.527 -2.079 1.411", "H 1.907 1.619 -0.691", "H 1.232 -2.207 0.532", "H -3.259 -0.080 0.637", "H 2.823 -0.369 -0.259", "H 3.423 0.186 -1.583"], "intermediate 1": ["N 1.191 -1.441 0.691", "Si -0.452 -1.379 0.192", "N -0.053 -2.450 -1.382", "O -1.057 -0.225 -0.819", "N -0.937 -0.399 1.794", "F -1.522 -2.541 0.635", "O 2.226 1.142 -0.274", "O 0.734 0.917 -2.642", "O 0.440 2.240 1.468", "O -1.829 2.213 -0.040", "H 1.844 -2.102 0.275", "H 1.452 -1.257 1.658", "H 0.290 -3.390 -1.155", "H 0.650 -2.016 -1.990", "H -0.443 0.507 1.872", "H -1.940 -0.187 1.824", "H -0.733 -0.928 2.649", "H 0.811 2.965 1.993", "H 1.795 1.196 -1.158", "H 1.157 1.951 0.844", "H -0.890 -2.579 -1.960", "H 1.990 0.236 0.032", "H 0.020 0.507 -2.104", "H -1.058 2.393 0.552", "H 0.339 1.721 -3.012", "H -2.609 2.264 0.533", "H -1.415 0.640 -0.476"], "saddle 2": ["N -1.179 0.337 -2.779", "Si -0.220 -0.627 -1.813", "N -1.113 -1.863 -0.822", "O 0.916 0.085 -0.929", "N -1.788 0.829 0.186", "F 0.507 -1.634 -2.851", "O 0.433 -2.926 1.224", "O 1.813 -0.577 1.438", "O 0.906 2.773 -0.095", "O 0.878 1.725 2.458", "H -1.244 0.189 -3.784", "H -1.771 1.085 -2.435", "H -1.373 0.685 1.110", "H -1.483 -2.630 -1.400", "H 1.282 -0.247 -0.051", "H -2.802 0.831 0.322", "H -1.536 1.782 -0.085", "H 1.734 3.208 -0.349", "H -0.532 -2.306 -0.054", "H -0.076 -3.148 2.019", "H -1.908 -1.407 -0.358", "H 2.779 -0.617 1.515", "H 1.526 0.242 1.930", "H 0.951 -2.120 1.459", "H 0.939 1.890 -0.522", "H 0.906 2.223 1.604", "H 1.455 2.216 3.062"], "the products' complex": ["N 2.749 0.095 0.633", "Si 0.786 0.262 0.534", "N -1.149 0.554 0.449", "O 0.671 0.024 2.255", "N -1.055 -2.558 -1.557", "F 0.974 1.966 0.745", "O 0.916 0.465 -1.206", "O -0.986 -0.153 -3.003", "O -1.928 2.511 2.562", "O 0.629 -1.457 0.276", "H 3.134 -0.336 -0.211", "H 3.210 1.003 0.741", "H -1.665 -0.305 0.653", "H -1.456 1.259 1.138", "H 0.689 0.852 2.752", "H -0.399 -2.199 -0.804", "H -1.966 -2.796 -1.152", "H 3.040 -0.480 1.428", "H -0.255 0.112 -2.378", "H 1.159 1.373 -1.436", "H -1.163 -1.787 -2.255", "H -0.584 -0.157 -3.884", "H -2.625 3.147 2.335", "H -1.154 3.062 2.754", "H -0.661 -3.390 -2.008", "H 0.548 -1.936 1.112", "H -1.461 0.871 -0.473"], "saddle 3": ["N 0.650 1.749 -0.167", "Si 0.277 0.264 0.486", "N -1.202 0.547 1.496", "O 0.029 -1.025 -0.411", "N 1.462 -0.353 1.732", "F -1.455 -0.721 -2.315", "O 2.691 -0.020 -1.621", "O -3.057 0.475 -0.592", "O 0.697 0.188 -3.564", "O -0.574 -1.819 3.055", "H 1.410 1.856 -0.835", "H -0.146 -0.158 -3.171", "H -1.348 -0.241 2.157", "H -1.200 1.416 2.047", "H -0.599 -0.954 -1.242", "H 2.273 -0.813 1.295", "H 1.836 0.383 2.347", "H 0.989 -1.056 2.342", "H 3.418 0.549 -1.913", "H -2.534 0.060 -1.328", "H -0.825 -2.700 2.736", "H -3.327 1.344 -0.925", "H -2.027 0.584 0.837", "H 2.024 0.034 -2.346", "H 0.844 -0.346 -4.358", "H -0.640 -1.871 4.022", "H 0.333 2.629 0.236"], "intermediate 2": ["N -0.800 2.183 0.981", "Si -0.774 0.527 0.637", "N -1.740 0.169 2.312", "O -1.873 -0.390 -0.147", "N 0.647 -0.496 1.284", "F -1.297 -2.231 -1.814", "O 0.224 0.848 -0.866", "O 2.487 2.121 -0.645", "O 0.123 -0.512 -3.018", "O 0.540 -2.930 -0.103", "H -0.445 2.883 0.337", "H -0.421 -1.280 -2.660", "H -1.852 -0.836 2.484", "H -1.316 0.571 3.157", "H -1.644 -1.068 -0.853", "H 0.624 -0.714 2.286", "H 0.679 -1.422 0.776", "H 1.552 -0.044 1.109", "H 1.099 1.350 -0.812", "H 3.226 1.632 -1.042", "H 1.348 -3.153 -0.588", "H 2.492 2.984 -1.090", "H -2.692 0.547 2.258", "H 0.201 0.293 -1.735", "H 0.989 -0.884 -3.246", "H -0.145 -2.740 -0.804", "H -1.231 2.595 1.804"], "saddle 4": ["N -0.756 2.164 0.914", "Si -0.717 0.492 0.617", "N -1.745 0.234 2.308", "O -1.847 -0.480 -0.084", "N 0.648 -0.538 1.388", "F -1.199 -2.242 -1.959", "O 0.274 0.668 -0.832", "O 2.534 2.096 -0.627", "O -0.009 -0.398 -2.977", "O 0.554 -2.946 -0.106", "H -0.371 2.835 0.256", "H -0.510 -1.263 -2.652", "H -1.885 -0.758 2.527", "H -1.329 0.668 3.140", "H -1.622 -1.076 -0.841", "H 0.561 -0.756 2.387", "H 0.697 -1.455 0.876", "H 1.566 -0.095 1.267", "H 1.103 1.214 -0.782", "H 3.223 1.810 -1.249", "H 1.386 -3.187 -0.540", "H 2.408 3.040 -0.818", "H -2.685 0.633 2.213", "H 0.159 0.153 -1.955", "H 0.853 -0.674 -3.328", "H -0.079 -2.751 -0.845", "H -1.213 2.613 1.702"], "intermediate 3": ["N -0.747 -0.972 1.663", "Si 0.404 0.514 1.118", "N 0.569 1.008 2.740", "O 1.407 -0.641 0.424", "N 1.565 1.980 0.531", "F -2.804 -0.507 -0.572", "O -0.758 1.135 0.094", "O 0.407 -2.724 -1.109", "O -1.453 -1.263 -2.359", "O -0.107 1.073 -2.613", "H -1.084 -1.525 0.869", "H -1.583 -0.664 2.171", "H 1.121 1.806 3.039", "H 0.125 0.543 3.526", "H -0.318 1.273 -1.673", "H 2.502 1.960 0.949", "H 1.161 2.893 0.766", "H -0.762 -1.860 -1.951", "H -1.585 0.622 -0.044", "H 1.102 -3.079 -1.685", "H -0.528 1.778 -3.128", "H -2.212 -0.884 -1.407", "H 1.697 1.985 -0.487", "H -0.958 -0.437 -2.609", "H 0.847 -2.029 -0.566", "H 2.246 -0.362 0.031", "H -0.252 -1.624 2.281"], "intermediate 4": ["N -1.962 1.768 0.878", "Si -0.616 1.167 -0.405", "N 0.715 0.527 -1.698", "O -1.757 0.073 -0.948", "N -0.471 2.751 -1.024", "F -0.670 -3.184 0.631", "O 1.319 -2.290 -1.032", "O 0.284 0.633 0.899", "O -0.823 -1.400 2.246", "O 2.696 -0.565 0.607", "H -2.290 0.995 1.465", "H -2.793 2.162 0.426", "H 0.906 -0.485 -1.601", "H 0.419 0.683 -2.667", "H -1.519 -0.537 -1.659", "H -0.991 3.550 -0.673", "H 0.153 3.013 -1.781", "H -0.732 -2.441 1.335", "H 1.682 -3.000 -1.581", "H 0.607 -2.700 -0.496", "H 1.619 1.001 -1.596", "H -1.601 2.484 1.517", "H -0.398 -0.604 1.819", "H -0.306 -1.588 3.045", "H 1.197 0.264 0.775", "H 2.356 -1.318 0.068", "H 2.977 -0.956 1.448"], "saddle 5": ["N 1.139 0.357 -0.527", "Si -0.561 1.044 0.144", "N -2.241 1.773 0.813", "O -0.497 2.371 -0.851", "N 0.151 1.102 1.782", "F 1.647 -2.188 0.742", "O 0.529 -1.251 2.638", "O -1.386 -0.319 -0.251", "O 0.903 -0.938 -3.203", "O -0.172 -2.564 -1.157", "H 1.909 1.029 -0.439", "H 1.086 0.095 -1.526", "H -2.662 1.199 1.551", "H -2.934 1.823 0.059", "H 0.236 2.463 -1.475", "H 1.107 1.472 1.807", "H -0.374 1.623 2.488", "H 0.242 -2.171 -1.954", "H -0.319 -1.703 2.780", "H 0.544 -2.561 -0.474", "H -2.151 2.725 1.185", "H 1.443 -0.507 -0.040", "H 0.310 -0.178 2.279", "H 1.700 -1.171 -3.705", "H 1.030 -1.736 1.808", "H 0.261 -0.654 -3.872", "H -0.939 -1.135 -0.601"], "intermediate 5": ["N 0.811 1.228 0.253", "Si 0.077 0.493 -1.280", "N 0.766 -1.237 -0.752", "O 1.000 0.550 -2.641", "N -0.567 2.255 -1.761", "F -0.130 -1.726 1.839", "O -1.478 0.017 -1.151", "O 2.271 -0.584 2.025", "O -1.045 0.705 2.297", "O -2.239 -2.088 0.322", "H 1.193 2.173 0.133", "H 0.062 1.281 0.990", "H 1.791 -1.289 -0.740", "H 0.444 -1.517 0.203", "H 1.575 -0.193 -2.876", "H -1.122 2.202 -2.623", "H 0.178 2.938 -1.944", "H -1.186 2.665 -1.052", "H -1.748 -0.822 -0.685", "H -1.981 0.738 2.051", "H -1.490 -2.074 0.975", "H 2.398 -0.125 2.869", "H 0.450 -1.973 -1.393", "H -0.782 -0.249 2.197", "H 1.409 -1.063 2.116", "H -2.209 -2.966 -0.088", "H 1.551 0.661 0.718"], "saddle 6": ["N -0.431 1.938 -1.305", "Si -0.692 0.122 -0.723", "N 1.177 0.009 -0.508", "O -1.008 -0.356 -2.269", "N -0.761 -1.640 0.062", "F -0.048 0.953 1.650", "O -2.092 0.554 0.069", "O 0.489 3.410 1.066", "O -0.025 -1.304 2.905", "O 1.748 -2.764 -1.057", "H -1.323 2.312 -1.646", "H -0.122 2.573 -0.543", "H 1.394 0.261 0.467", "H 1.717 0.642 -1.107", "H -1.244 -1.277 -2.451", "H -0.097 -2.313 -0.349", "H -1.703 -2.031 -0.048", "H -0.575 -1.631 1.084", "H -1.893 0.864 0.970", "H -0.166 4.007 1.456", "H 2.414 -3.237 -0.533", "H 0.285 2.511 1.444", "H 1.541 -0.948 -0.689", "H -0.749 -1.351 3.546", "H -0.031 -0.368 2.567", "H 1.955 -2.979 -1.980", "H 0.239 2.045 -2.075"], "intermediate 6": ["N 1.501 0.579 0.854", "Si -0.192 -0.390 0.847", "N 0.525 -1.642 -0.463", "O -0.701 0.701 -0.381", "N -0.756 0.831 2.273", "F 0.471 -1.384 2.063", "O 2.790 -0.133 -1.722", "O 0.783 1.537 -2.491", "O -3.423 -0.207 -0.930", "O -1.705 -1.221 0.871", "H 2.054 0.379 1.692", "H 1.361 1.594 0.823", "H 0.695 -2.561 -0.043", "H 1.400 -1.358 -0.922", "H -0.824 1.804 1.960", "H -1.689 0.570 2.606", "H -0.143 0.819 3.095", "H -4.091 0.346 -0.498", "H 2.173 0.516 -2.144", "H 3.685 0.203 -1.876", "H -0.159 -1.785 -1.212", "H 2.104 0.361 0.042", "H 0.308 1.298 -3.301", "H -1.616 0.568 -0.691", "H 0.198 1.238 -1.746", "H -2.984 -0.703 -0.196", "H -1.766 -1.960 1.492"], "saddle 7": ["N 1.015 -1.945 0.151", "Si 1.238 -0.088 0.554", "N 1.400 1.793 0.993", "O 1.016 -0.504 2.159", "N -1.426 0.478 1.032", "F 2.869 -0.185 0.332", "O -1.844 -2.630 0.058", "O 0.614 0.249 -0.954", "O -1.525 -1.021 -2.136", "O -0.212 2.730 -1.700", "H 1.542 -2.536 0.800", "H 1.334 -2.176 -0.795", "H 1.797 2.344 0.225", "H 2.006 1.949 1.806", "H 0.682 0.167 2.769", "H -1.731 0.822 1.946", "H -1.877 1.068 0.330", "H -1.229 -1.461 -2.947", "H -2.060 -3.549 -0.157", "H -1.828 -0.455 0.927", "H 0.490 2.212 1.214", "H 0.024 -2.249 0.210", "H -0.719 -0.585 -1.768", "H -1.847 -2.149 -0.806", "H 0.346 1.174 -1.176", "H -0.566 3.276 -0.979", "H 0.492 3.272 -2.090"], "intermediate 7": ["N -2.257 -0.464 -2.326", "Si -0.761 -0.902 -1.153", "N 0.709 -1.459 -0.016", "O -1.600 -0.228 0.085", "N 0.318 -0.018 -2.164", "F -1.073 -2.486 -1.451", "O 0.816 2.496 -0.871", "O -0.966 -0.741 2.635", "O 0.981 0.989 3.422", "O 2.118 0.938 0.946", "H -2.141 -0.814 -3.284", "H -3.130 -0.868 -1.972", "H 1.254 -0.658 0.356", "H 0.386 -1.996 0.796", "H 1.316 -0.221 -2.147", "H 0.000 2.877 -0.513", "H 0.042 0.248 -3.108", "H -0.281 -0.120 2.996", "H 1.703 1.597 0.332", "H 0.529 1.690 -1.369", "H 1.372 -2.064 -0.511", "H -2.418 0.546 -2.398", "H -1.334 -0.381 1.030", "H 1.603 0.617 4.066", "H -1.739 -0.635 3.210", "H 1.478 1.013 2.566", "H 3.076 1.044 0.841"], "saddle 8": ["N 0.795 1.101 -0.160", "Si -0.519 0.303 -1.265", "N -0.068 -1.372 -0.501", "O 0.375 0.045 -2.634", "N -1.100 2.102 -1.654", "F -0.971 -1.474 2.037", "O -2.116 -0.126 -1.484", "O 1.371 -1.443 3.099", "O -1.581 0.836 1.129", "O 2.600 -0.903 0.747", "H 1.322 1.821 -0.669", "H 0.374 1.554 0.659", "H 0.947 -1.525 -0.439", "H -0.440 -1.497 0.479", "H 0.275 0.637 -3.393", "H -1.785 2.102 -2.418", "H -0.352 2.751 -1.929", "H -1.575 2.527 -0.848", "H -2.420 -0.998 -1.196", "H -2.536 0.877 0.977", "H 2.260 -1.131 1.653", "H 0.437 -1.488 2.734", "H -0.442 -2.143 -1.065", "H -1.425 -0.037 1.595", "H 1.543 -2.318 3.478", "H 3.521 -0.631 0.867", "H 1.511 0.430 0.201"]}, "run_times": ["search by a learned potential (OrbMol-v2) plus a model of solvation (27 atoms): 966 s on 32 vCPUs (AMD EPYC).", "convergence of saddles, with the descents to their ends, by B3LYP-D4 in C-PCM water, in PySCF, 15 runs (27 atoms): 219 to 940 s each on 8 vCPUs (AMD EPYC).", "relaxation of the lowest candidates by B3LYP-D4 in C-PCM water, in PySCF, 12 runs (27 atoms): 77 to 434 s each on 8 vCPUs (AMD EPYC, Intel Xeon).", "vibrations by B3LYP-D4 in C-PCM water, in PySCF, 18 runs (27 atoms): 564 to 1,079 s each on 16 vCPUs (AMD EPYC, Intel Xeon).", "def2-TZVPD single points in PySCF, in four functionals in SMD water, and in ωB97M-V also in C-PCM and a vacuum, 24 runs (2 to 27 atoms): 11 to 1,361 s each on 4 vCPUs (AMD EPYC, Intel Xeon).", "search by a learned potential (OrbMol-v2) plus a model of solvation, 3 runs (12 to 15 atoms): 99 to 392 s each on 16 vCPUs (AMD EPYC, Intel Xeon).", "relaxation of the lowest candidates by B3LYP-D4 in C-PCM water, in PySCF, 9 runs (2 to 15 atoms): 12 to 165 s each on 4 vCPUs (AMD EPYC, Intel Xeon).", "vibrations by B3LYP-D4 in C-PCM water, in PySCF, 5 runs (2 to 15 atoms): 7 to 311 s each on 4 vCPUs (AMD EPYC).", "search by a learned potential (OrbMol-v2) plus a model of solvation, 3 runs (2 to 10 atoms): 11 to 41 s each on 4 vCPUs (AMD EPYC)."]}